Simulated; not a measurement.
{"formula": "TlFe2Cl6", "space_group": "C2", "property": "effective masses", "method": {"name": "r²SCAN+U+rVV10 without spin–orbit coupling or phonons, as the bare bands' conductivity masses, averaged over each edge's carriers at 300 K", "program": "The DFT code and BoltzTraP2 26.3.1"}, "notes": ["A carrier's mass is the harmonic mean over directions.", "The distance to the next band is the least at one k-point, among the states within 0.1 eV of the edge.", "The moments are held in their order, which a real crystal may have lost at 300 K. Another order, even of nearly the same energy, can halve or double a heavy mass.", "Values are capped at 50 mₑ. A heavier mass is only rough, and the interpolation's noise can make it far too light.", "These masses can depend strongly on the U, and with the same U two codes differed by a quarter in one of our tests. Real carriers in such a crystal may hop as small polarons, which are left out.", "The remaining notes are on the crystal's structure and ground state.", "In our tests on five chlorides and bromides, the gap in r²SCAN with a U was up to 1.5 eV too narrow.", "r²SCAN+U+rVV10 can choose the wrong magnetic order, or give one to a crystal that really has none.", "With a U, an order of the d orbitals can distort a crystal far more than it really does."], "caution": "Some of these results are doubtful; see the notes after them.", "values": {"electron_mass_mₑ": 12, "electron_masses_by_direction_mₑ": {"along c": 4.2, "along b": "over 50", "normal to the bc plane": "over 50"}, "electron_density_of_states_mass_mₑ": 11, "effective_density_of_conduction_states_at_300_K_per_cm3": 8.8e+20, "distance_to_the_next_conduction_band_of_its_spin_eV": 0.0, "hole_mass_mₑ": 19, "hole_masses_by_direction_mₑ": {"along c": 6.3, "along b": "over 50", "normal to the bc plane": "over 50"}, "hole_density_of_states_mass_mₑ": 13, "effective_density_of_valence_states_at_300_K_per_cm3": 1.2e+21, "distance_to_the_next_valence_band_of_its_spin_eV": 0.0}, "structure": {"cell": {"a": 12.792, "b": 13.916, "c": 6.065, "beta": 97.38}, "sites": [["Tl", "2a", 0, 0, 0], ["Tl", "2b", 0, 0.2415, 0.5], ["Fe", "4c", 0.1905, 0.6966, 0.9885], ["Fe", "4c", 0.1939, 0.5296, 0.4711], ["Cl", "4c", 0.1007, 0.412, 0.2966], ["Cl", "4c", 0.1194, 0.8225, 0.8192], ["Cl", "4c", 0.1292, 0.0332, 0.482], ["Cl", "4c", 0.1327, 0.5588, 0.8258], ["Cl", "4c", 0.1363, 0.201, 0.9883], ["Cl", "4c", 0.1411, 0.6883, 0.3294]], "relaxed_in": "r²SCAN+U+rVV10 (U = 2.5 eV on Fe)", "starting_structure": "a calculated one from the Open Quantum Materials Database"}, "ground_state": {"method": "r²SCAN+U+rVV10", "program": "dft", "energy_above_hull_meV_per_atom": 98, "magnetic_order": "antiferromagnetic"}, "notes_on_the_results": {"notes": ["Electrons: 4.15 mₑ along c, 400 along b and over 4100 normal to the bc plane, with a harmonic mean of 12.3. Their density-of-states mass, with all bands and valleys, is 10.8 mₑ. At the edge's own wavevector, the next band of its spin lies 0.01 eV higher. Among the states within 0.1 eV of the edge, that vertical distance falls to zero.", "Holes: 6.27 mₑ along c, 560 along b and 12000 normal to the bc plane, with a harmonic mean of 18.6. Their density-of-states mass, with all bands and valleys, is 13.0 mₑ. Two bands of one spin meet at the edge, to within 5 meV.", "The magnetic cell is twice as large as the crystal's primitive cell. That folds the bands, so the next band can be the same one, brought from another wavevector.", "The remaining notes are on the crystal's structure and ground state.", "The crystal's relaxation began in space group C2/c with 18 atoms in the primitive cell, and didn't keep that symmetry."], "on_the_method": {"known_error": "We have no test on magnets or on bands as narrow as its electrons' and holes', whose masses depend strongly on the functional and the U, and whose real carriers often hop as small polarons."}}, "run_times": {"this_property": ["r²SCAN+U+rVV10 single point with band energies, 7 runs (36 atoms, 40 k-points, spin-polarised): from 86 s (bands at 1 k-point) to 19 min (bands at 160 k-points) on 16 vCPUs (Intel Xeon), summing to 77 min.", "BoltzTraP2, band interpolation and Boltzmann transport (36 atoms, 24 bands, 97 irreducible k-points): 3 s on 4 vCPUs (Intel Xeon).", "Together these used 21 vCPU-hours."]}}